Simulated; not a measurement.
{"formula": "V3WMo", "space_group": "C2/m", "property": "optical response and colour of a metal", "method": {"name": "r²SCAN", "program": "dft", "known_error": "In our tests on 21 metals, its reflectance near 633 nm missed the measured one by 4 percentage points in the median, but by 19 to 28 in copper, TiN and AuAl₂, and in an earlier test by 38 in VN."}, "notes": ["The spectrum is that of independent particles, without local fields or spin–orbit coupling. The free electrons' damping isn't calculated, but taken as 0.1 eV. The transitions between bands are smeared by 0.1 eV, and their lifetimes, which would smooth peaks and dips, are left out.", "A reflectance is a flat surface's at normal incidence, and the colour is that of its mirror reflection in daylight. They and ε are means over polarisations. The film is free-standing and has that mean ε, and the sunlight is AM1.5G. The sphere is far smaller than the wavelength, and a value for a range is a mean over photon energy. The dip is the lowest clear local minimum from 390 to 750 nm, and its place is only rough.", "The lowest plasmon is taken as the first energy at which ε₁ rises through zero with an ε₂ under 2, or under 5 if that zero is sharp. The strongest peak of energy loss can lie far higher. Over 8 eV ε₁ often grazes zero, so the plasmon can be many eV wide, and another zero could have counted. Its energy hasn't been tested against measurement."], "values": {"unscreened_plasma_energy_of_free_electrons_eV": 5.47, "least_unscreened_plasma_energy_over_polarisations_eV": 5.2, "polarisation_of_plasmon_and_onset": "in the direction in which the crystal conducts best", "lowest_plasmon_eV": 11.01, "interband_onset_eV": null, "reflectance_percent": {"450 nm": 56, "550 nm": 58, "633 nm": 59, "650 nm": 60}, "permittivity_at_633_nm": {"ε1": -1.2, "ε2": 27}, "dip_in_reflectance": {"wavelength_nm": 410, "reflectance_percent": 54}, "interband_ε2": {"0.5 eV": 111, "0.75 eV": 49, "1 eV": 33, "1.25 eV": 28, "1.5 eV": 29, "2 eV": 27, "3 eV": 21, "5 eV": 17}, "plasmonic_quality_−ε1/ε2_at_633_nm": 0.04, "colour_CIELAB": {"L*": 81, "a*": -1, "b*": 2, "C*": 2}, "sunlight_absorbed_by_an_opaque_piece_percent": 34, "daylight_through_a_10_nm_film_percent": 16, "width_of_hyperbolic_range_eV": 0.0, "absorption_of_a_small_sphere_in_water_um2_per_um3": {"400 to 700 nm": 11, "700 to 1350 nm": 4.2}, "mean_interband_ε2_from_800_to_2500_nm": 43}, "structure": {"cell": {"a": 12.52, "b": 4.295, "c": 5.325, "beta": 98.29}, "sites": [["V", "4i", 0.0017, 0, 0.2468], ["V", "4i", 0.1986, 0, 0.6474], ["V", "4i", 0.3998, 0, 0.0483], ["W", "4i", 0.1988, 0, 0.1456], ["Mo", "4i", 0.4013, 0, 0.5493]], "relaxed_in": "r²SCAN", "starting_structure": "a calculated one from the Alexandria database"}, "ground_state": {"method": "r²SCAN", "program": "dft", "energy_above_hull_meV_per_atom": 10, "magnetic_order": "none"}, "notes_on_the_results": {"notes": ["The free electrons' plasma energy is 5.47 eV (5.8 at 6° from c, 5.4 nearly perpendicular to the bc plane and 5.2 along b). The plasmon is given for light polarised in the direction in which the crystal conducts best. That polarisation's ε₁ first rises through zero at 2.11 eV, but with an ε₂ of 25 that is too damped to count as a plasmon. The lowest zero that is sharp, or has little loss, is the plasmon at 11.01 eV.", "For light polarised in the direction in which the crystal conducts best, the ε₂ of the transitions between bands is already over 1 at 0.3 eV, the lowest energy that is looked at, so no onset is given. A clear window, in which it stays under 1 just above the plasmon, is looked for only where the plasmon lies under 5 eV.", "The absorption of a small sphere of it in water has no strong, clear peak between 0.5 and 5 eV, but rises to 26 μm² per μm³ by 5 eV. The sphere's plasmon needs ε₁ near −3.5 and a small ε₂.", "From 2.12 eV to 2.38 eV, ε₁ is negative for one polarisation and positive for another, and that is the widest of several such stretches. But to count as hyperbolic it has to be larger in size than ε₂ in both, and no such range is 0.05 eV wide. Within that stretch it comes nearest at 2.24 eV, where ε is −0.74 + 28i along b and 0.55 + 25i at 8° from c."]}, "run_times": {"this_property": ["r²SCAN single point with independent-particle optics (10 atoms, 420 k-points, 95 empty bands, k·p interpolation between the k-points): 68 min on 4 vCPUs (AMD EPYC)."]}}